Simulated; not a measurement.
{"material": "amorphous SiO₂/largely crystalline HfO₂ with an oxide layer of 75% W and 25% Yb", "family": "dipole layers between amorphous silica and largely crystalline hafnia", "design": {"dopant": "W", "codopant": "Yb", "share": 25}, "added_cations_1e14_per_cm2": {"W": 5.44, "Yb": 1.81}, "method": "Learned potentials made this structure. NEP89 quenched the two films, and PET-MAD relaxed them, and then, with every mass set to 25 u, melted the middle of the stack at 5000 K, held it at 3200 K for 4.5 ps, cooled it to 1400 K in 9 ps and then to 100 K, and relaxed it. r²SCAN in VASP at 420 eV (PAW, Γ point, dipole correction) then relaxed it for up to 12 steps, towards 0.12 eV/Å. Atoms tagged 0 stayed where the potentials put them, and those tagged 2 moved as one body. A threshold shift is the vacuum step of a blank, which is the same stack with a layer of HfO₂, less this stack's. The learned potential is poor for open 4f shells, so it melted Lu in place of Yb, and only the DFT relaxation tells the two apart. There Yb is trivalent, with its 4f electrons held in the core, so their levels are left out of the gap. Our DFT code has no PAW file of Eu, Gd or Yb with 4f in the core, so VASP calculated these cells. The undoped ones are our DFT code's.", "check_against_measurements": "This method missed its check: for six elements, differences between mean shifts were 0.32 V off, where 0.25 was allowed and predicting no change gives 0.44. That supports a large change's direction, and not its size. The other quantities are unchecked. No measured shift was compared for W. No measured shift was compared for Yb.", "limits": "There is no silicon channel, gate metal or fixed charge, and the layer was put at the interface by hand. The potentials have no explicit long-range electrostatics. PET-MAD's energies favour large dipoles more than r²SCAN's do, so it probably exaggerates differences between layers. The slab's free faces can set its gap. The melt's height is fixed by an assumed volume for each oxide, which the added thickness mostly repeats.", "note": "This is one small glass. Its step scatters from glass to glass by 0.6 to 1.2 V, depending on the layer, so only the mean of many is a prediction. A state's shares are of its weight inside VASP's PAW spheres, and another division would give other shares.", "zero_of_the_shifts": "The blank only adds HfO₂ to HfO₂, which should shift nothing, yet its vacuum step lies 0.26 ± 0.05 V from that of the stack with no layer, for an unknown cause. So the zero of these shifts is unsure by about that much, and those from the blank were mostly more negative than the measured ones. This layer's mean shift is negative from the blank and positive from the stack with no layer, so the calculation doesn't show which way it moves a threshold.", "threshold_shift_of_all_cells_V": {"mean": -0.183, "standard_error": 0.09, "cells": 126, "mean_from_the_stack_with_no_layer": 0.083}, "r2SCAN": {"vacuum_step_hafnia_less_silica_eV": -2.349, "slab_gap_eV": 2.867, "highest_filled_state_shares": {"O": 0.95, "Si": 0.02, "Hf": 0.0, "Yb": 0.04, "W": 0.0}, "lowest_empty_state_shares": {"O": 0.22, "Si": 0.01, "Hf": 0.07, "Yb": 0.0, "W": 0.7}, "threshold_shift_V": 0.765, "largest_force_left_eV_per_angstrom": 0.774, "dopants": {"W": {"effective_coordination_number": 3.98, "oxygen_bond_angstrom": 1.796, "share_of_its_oxygens_on_Si": 0.21, "share_of_its_oxygens_on_Hf": 0.42}, "Yb": {"effective_coordination_number": 4.87, "oxygen_bond_angstrom": 2.151, "share_of_its_oxygens_on_Si": 0.7, "share_of_its_oxygens_on_Hf": 0.0}}, "Si_O_Si_bridges": 43, "oxygens_on_one_Si": 10, "O_O_bonds": 0}, "structure_from_the_learned_potentials": {"cell_angstrom": [10.5, 10.5, 30.0], "elements": "O O Si O O O O Si O O O Si O O O Si O Si Si O O O O O O O Si O Si Si O O O Si O O Si O Si O Si O O O O Si O O Si O Si O O O O Si O O Si O O Si Si O O Si Si O Si Si O O O Hf O Hf O Hf Hf Hf Hf Hf O O O O O Hf O O O O O O O Hf O Hf O Hf O Hf O O Hf O Hf O Hf O O O Hf O O O O Hf O O O O O Hf O Hf Hf O O O Hf O Hf O O O O Hf O Hf O O O O O O O O Yb O W O O O W O W O W O W O O O O W O O Yb O O O O", "tags": "01110110011110011111010011011001010100000110011000001100011110110000110111122212122222121112121122212221112212111122212212121121121111112222212111111111111111111111111111111", "positions_angstrom": [[8.967, 6.445, 8.107], [9.702, 0.216, 13.078], [0.844, 3.57, 11.914], [5.257, 6.434, 9.838], [9.405, 0.626, 7.993], [9.272, 6.64, 12.499], [9.208, 5.08, 10.189], [9.169, 3.607, 6.238], [5.308, 5.463, 5.279], [5.491, 0.41, 11.282], [8.393, 8.643, 14.223], [9.169, 7.244, 13.996], [3.549, 8.857, 11.997], [7.286, 8.563, 7.87], [1.901, 3.538, 7.52], [0.273, 0.624, 11.946], [7.779, 0.211, 10.118], [1.99, 4.334, 8.961], [9.238, 10.494, 9.447], [2.712, 9.435, 9.54], [4.008, 9.13, 7.36], [3.543, 4.777, 9.078], [6.119, 5.39, 7.712], [0.86, 5.498, 8.78], [3.046, 0.913, 11.057], [7.218, 10.243, 12.732], [3.455, 10.267, 8.355], [7.18, 5.277, 11.646], [2.658, 9.808, 11.13], [6.698, 5.622, 6.16], [3.082, 10.198, 5.198], [10.212, 0.798, 10.441], [2.336, 0.606, 7.531], [8.397, 10.225, 13.84], [7.866, 4.524, 5.813], [0.903, 2.032, 12.392], [9.377, 0.523, 6.366], [7.292, 7.122, 5.804], [1.704, 3.716, 5.917], [3.676, 7.601, 5.064], [1.979, 0.696, 5.936], [1.212, 9.828, 11.862], [0.314, 8.223, 17.539], [3.804, 6.419, 7.244], [4.608, 0.813, 8.878], [2.895, 4.544, 13.999], [7.354, 2.272, 11.91], [8.884, 2.026, 5.914], [8.414, 7.812, 8.781], [9.402, 3.874, 7.823], [4.685, 5.792, 8.435], [0.396, 0.261, 5.788], [1.434, 3.643, 10.367], [4.284, 4.864, 13.346], [2.661, 4.949, 5.354], [9.754, 5.168, 8.728], [0.123, 4.007, 5.556], [9.802, 4.066, 12.295], [7.069, 0.798, 11.451], [6.038, 7.524, 12.203], [7.683, 7.384, 10.153], [7.172, 8.71, 6.237], [8.867, 5.256, 11.72], [4.802, 2.893, 10.777], [8.358, 9.813, 5.868], [4.127, 9.036, 5.743], [3.829, 6.07, 5.661], [2.122, 2.226, 5.36], [6.437, 6.731, 10.926], [4.463, 1.389, 10.436], [5.762, 9.239, 5.571], [9.534, 8.898, 9.235], [0.586, 6.676, 20.87], [7.226, 3.287, 19.197], [2.282, 3.797, 19.554], [3.934, 9.331, 23.401], [0.432, 5.45, 24.881], [2.181, 1.495, 24.505], [4.159, 8.335, 19.554], [7.429, 4.087, 23.411], [5.481, 5.552, 20.811], [2.182, 6.747, 24.509], [9.172, 5.498, 22.93], [7.434, 7.895, 24.936], [9.17, 0.247, 22.918], [0.432, 7.893, 24.932], [4.02, 9.572, 21.252], [0.431, 4.084, 23.407], [9.307, 9.554, 19.404], [10.24, 10.442, 15.924], [0.403, 1.468, 20.798], [5.685, 8.217, 23.12], [5.732, 1.866, 19.213], [2.181, 5.496, 22.926], [2.191, 1.372, 18.921], [0.335, 8.215, 19.638], [7.429, 2.642, 24.934], [7.431, 9.333, 23.402], [9.178, 2.971, 23.118], [9.332, 5.415, 20.77], [9.181, 8.217, 23.117], [0.43, 9.332, 23.403], [7.426, 0.2, 24.876], [3.686, 6.726, 20.614], [7.487, 8.551, 19.172], [7.832, 10.133, 17.565], [9.177, 1.496, 24.504], [5.68, 2.97, 23.12], [2.233, 0.294, 20.696], [5.683, 5.499, 22.928], [3.884, 1.537, 20.777], [7.42, 9.62, 21.203], [0.556, 2.752, 19.265], [7.702, 1.719, 20.602], [3.933, 0.197, 24.874], [2.183, 2.968, 23.115], [0.432, 2.64, 24.927], [9.17, 0.388, 20.88], [5.679, 0.248, 22.916], [3.932, 7.892, 24.932], [7.397, 4.618, 21.103], [2.182, 8.218, 23.117], [8.89, 7.064, 19.674], [5.683, 6.746, 24.514], [5.576, 5.674, 15.899], [3.882, 2.597, 18.886], [5.68, 1.493, 24.504], [7.102, 7.633, 17.352], [3.928, 4.354, 21.396], [0.424, 0.2, 24.874], [5.726, 0.533, 20.738], [7.383, 2.254, 17.366], [2.191, 5.362, 20.797], [0.456, 9.491, 21.293], [2.229, 9.094, 19.439], [0.447, 4.205, 21.286], [7.428, 5.45, 24.892], [9.18, 6.748, 24.513], [3.928, 2.64, 24.934], [3.932, 4.084, 23.408], [2.179, 0.245, 22.922], [9.301, 3.882, 19.402], [3.932, 5.45, 24.883], [5.668, 9.691, 19.207], [4.328, 1.746, 16.957], [4.211, 7.568, 17.634], [1.722, 4.503, 12.892], [9.818, 1.477, 18.102], [5.808, 3.704, 12.403], [6.068, 7.292, 19.988], [0.627, 8.897, 15.935], [5.49, 4.326, 19.252], [9.166, 3.263, 15.738], [10.365, 5.594, 16.747], [5.565, 7.294, 16.45], [5.384, 8.364, 15.056], [8.84, 4.894, 16.247], [5.776, 2.78, 14.508], [4.382, 1.948, 15.182], [8.392, 6.072, 14.844], [2.012, 4.931, 17.121], [7.725, 4.807, 17.614], [7.977, 0.695, 15.052], [4.347, 0.414, 14.356], [2.29, 9.224, 15.785], [8.561, 1.04, 16.848], [1.052, 3.448, 17.282], [2.32, 5.414, 15.323], [5.205, 9.184, 13.077], [0.139, 7.621, 14.63], [1.809, 6.099, 18.487], [3.602, 4.23, 17.396], [2.962, 2.98, 14.652]]}, "structure_after_r2SCAN": {"cell_angstrom": [10.5, 10.5, 30.0], "elements": "O O Si O O O O Si O O O Si O O O Si O Si Si O O O O O O O Si O Si Si O O O Si O O Si O Si O Si O O O O Si O O Si O Si O O O O Si O O Si O O Si Si O O Si Si O Si Si O O O Hf O Hf O Hf Hf Hf Hf Hf O O O O O Hf O O O O O O O Hf O Hf O Hf O Hf O O Hf O Hf O Hf O O O Hf O O O O Hf O O O O O Hf O Hf Hf O O O Hf O Hf O O O O Hf O Hf O O O O O O O O Yb O W O O O W O W O W O W O O O O W O O Yb O O O O", "tags": "01110110011110011111010011011001010100000110011000001100011110110000110111122212122222121112121122212221112212111122212212121121121111112222212111111111111111111111111111111", "positions_angstrom": [[8.967, 6.445, 8.107], [9.714, 0.007, 12.648], [0.915, 3.424, 11.883], [5.309, 6.393, 9.861], [9.405, 0.626, 7.993], [9.586, 6.469, 12.3], [9.184, 4.904, 10.137], [9.169, 3.607, 6.238], [5.308, 5.463, 5.279], [5.697, 0.252, 11.246], [8.986, 8.327, 14.074], [9.777, 6.956, 13.819], [3.785, 8.675, 11.909], [7.286, 8.563, 7.87], [1.901, 3.538, 7.52], [0.486, 0.454, 11.804], [8.063, 0.138, 10.264], [1.994, 4.327, 8.954], [9.413, 10.426, 9.417], [2.745, 9.422, 9.549], [4.008, 9.13, 7.36], [3.545, 4.783, 9.084], [6.119, 5.39, 7.712], [0.86, 5.498, 8.78], [3.269, 0.775, 11.177], [7.33, 10.011, 12.878], [3.455, 10.267, 8.355], [7.299, 5.223, 11.663], [2.848, 9.68, 11.156], [6.698, 5.622, 6.16], [3.082, 10.198, 5.198], [10.61, 0.591, 10.251], [2.336, 0.606, 7.531], [8.718, 9.864, 13.674], [7.866, 4.524, 5.813], [0.986, 1.881, 12.329], [9.377, 0.523, 6.366], [7.292, 7.122, 5.804], [1.704, 3.716, 5.917], [3.676, 7.601, 5.064], [1.979, 0.696, 5.936], [1.445, 9.686, 11.973], [1.642, 7.659, 17.086], [3.804, 6.419, 7.244], [4.608, 0.813, 8.878], [3.104, 4.28, 13.889], [7.489, 2.072, 12.083], [8.884, 2.026, 5.914], [8.414, 7.812, 8.781], [9.402, 3.874, 7.823], [4.685, 5.792, 8.435], [0.396, 0.261, 5.788], [1.472, 3.577, 10.342], [4.445, 4.723, 13.218], [2.661, 4.949, 5.354], [9.754, 5.168, 8.728], [0.123, 4.007, 5.556], [9.881, 3.908, 12.261], [7.244, 0.601, 11.579], [6.139, 7.393, 12.307], [7.715, 7.391, 10.177], [7.172, 8.71, 6.237], [8.971, 5.106, 11.664], [4.994, 2.77, 10.8], [8.358, 9.813, 5.868], [4.127, 9.036, 5.743], [3.829, 6.07, 5.661], [2.122, 2.226, 5.36], [6.494, 6.686, 10.958], [4.646, 1.265, 10.468], [5.762, 9.239, 5.571], [9.609, 8.832, 9.152], [1.612, 5.881, 20.688], [8.291, 2.522, 18.967], [3.319, 3.267, 19.055], [5.049, 8.428, 23.092], [1.548, 4.547, 24.572], [3.296, 0.591, 24.195], [5.261, 7.514, 19.343], [8.545, 3.184, 23.102], [6.554, 4.737, 20.54], [3.298, 5.844, 24.2], [10.288, 4.594, 22.62], [8.55, 6.992, 24.627], [10.285, -0.657, 22.609], [1.547, 6.989, 24.623], [5.122, 8.691, 21.005], [1.547, 3.181, 23.097], [10.448, 8.636, 19.096], [11.306, 9.918, 15.616], [1.466, 0.64, 20.591], [6.8, 7.313, 22.811], [6.816, 1.11, 19.039], [3.296, 4.593, 22.617], [3.289, 0.726, 18.886], [1.492, 7.333, 19.279], [8.545, 1.739, 24.625], [8.547, 8.43, 23.092], [10.294, 2.067, 22.808], [10.414, 4.591, 20.494], [10.296, 7.314, 22.808], [1.546, 8.429, 23.094], [8.542, -0.703, 24.566], [4.809, 5.906, 20.448], [8.597, 7.687, 18.927], [8.892, 9.325, 17.373], [10.293, 0.593, 24.194], [6.796, 2.067, 22.811], [3.297, -0.554, 20.463], [6.799, 4.596, 22.618], [5.028, 0.626, 20.653], [8.548, 8.725, 20.909], [1.641, 1.985, 19.048], [8.81, 0.803, 20.34], [5.049, -0.706, 24.565], [3.299, 2.064, 22.806], [1.548, 1.737, 24.618], [10.312, -0.496, 20.559], [6.794, -0.656, 22.607], [5.048, 6.988, 24.622], [8.459, 3.781, 20.823], [3.298, 7.314, 22.808], [9.957, 6.195, 19.401], [6.799, 5.843, 24.205], [6.449, 5.433, 15.242], [4.992, 1.948, 19.069], [6.795, 0.59, 24.195], [8.133, 6.892, 17.091], [4.972, 3.408, 21.022], [1.539, -0.704, 24.565], [6.894, -0.326, 20.476], [8.634, 1.543, 17.227], [3.228, 4.645, 20.521], [1.57, 8.616, 20.993], [3.344, 8.31, 19.198], [1.587, 3.362, 20.963], [8.544, 4.547, 24.582], [10.296, 5.844, 24.204], [5.044, 1.736, 24.624], [5.047, 3.18, 23.099], [3.294, -0.659, 22.612], [10.346, 3.051, 19.182], [5.047, 4.546, 24.574], [6.763, 8.848, 18.965], [5.095, 1.545, 17.016], [5.189, 6.867, 17.411], [1.85, 4.272, 12.887], [10.989, 0.605, 17.975], [6.032, 3.595, 12.376], [7.156, 6.445, 19.729], [1.707, 8.361, 15.46], [6.484, 3.554, 18.969], [10.089, 3.06, 15.427], [11.106, 5.135, 16.931], [6.529, 6.866, 16.175], [6.257, 8.245, 15.113], [9.623, 4.541, 16.16], [6.183, 2.757, 14.496], [4.842, 1.927, 15.27], [9.209, 5.792, 14.779], [2.76, 4.426, 16.992], [8.538, 4.098, 17.518], [8.838, 0.229, 15.017], [4.809, 0.379, 14.454], [3.34, 8.58, 14.955], [9.693, 0.219, 16.704], [1.876, 2.861, 17.098], [2.609, 5.123, 15.24], [5.272, 8.986, 13.266], [0.849, 7.276, 14.227], [2.768, 5.634, 18.454], [4.416, 3.939, 16.741], [3.311, 2.736, 14.544]]}, "run_times": ["melt and quench of 2 cells with the learned potential PET-MAD, 64 runs (173 atoms): 2,274 to 6,916 s each on 4 vCPUs (AMD EPYC, Intel Xeon).", "r²SCAN relaxation in VASP, 128 runs (173 atoms): 1,358 to 14,206 s each on 16 vCPUs (AMD EPYC, Intel Xeon).", "HSE06 single point in VASP, 4 runs (173 atoms): 2,264 to 3,886 s each on 16 vCPUs (AMD EPYC, Intel Xeon)."]}